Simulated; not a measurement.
{"formula": "Mg4AgGa3", "space_group": "Pmma", "property": "Bader charges", "method": {"name": "r²SCAN, with Bader's analysis of the density", "program": "our DFT code", "known_error": "In our tests on over 100 crystals, our DFT code's and VASP's mean charges of an element differed by 0.01 e in the median, and by about 0.3 e at most, in perchlorates, where our DFT code's match a calculation with all the electrons."}, "notes": ["A Bader charge is not an oxidation state: in a salt it's usually smaller, and in an alloy it also counts how the atoms share the space.", "Our own script averages the atoms' charges, and gives any maximum of the density on a bond between two like atoms of a non-metal or metalloid to those atoms.", "Electrons between the atoms, as in an electride, count as an atom's unless the density has a maximum there."], "structure": {"cell": {"a": 9.592, "b": 6.282, "c": 4.884}, "sites": [["Mg", "4g", 0, 0.2499, 0], ["Mg", "4k", 0.25, 0.2496, 0.4088], ["Ag", "2c", 0, 0, 0.5], ["Ga", "2d", 0, 0.5, 0.5], ["Ga", "2e", 0.25, 0, 0.9017], ["Ga", "2f", 0.25, 0.5, 0.8997]], "relaxed_in": "r²SCAN", "starting_structure": "a calculated one from the Alexandria database"}, "values": {"mean_charges_e": {"Mg": 1.54, "Ag": -1.57, "Ga": -1.53}, "mean_basin_volumes_Å3": {"Mg": 6.5, "Ag": 30.4, "Ga": 30.2}}, "ground_state": {"method": "r²SCAN", "program": "our DFT code", "energy_above_hull_meV_per_atom": 47, "magnetic_order": "none"}, "run_times": {"this_property": ["Our DFT code, r²SCAN single point with Bader charges (16 atoms, 320 k-points): 15 s on 16 vCPUs (AMD EPYC)."]}}